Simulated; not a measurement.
{"formula": "Y2Ga3Sn3", "space_group": "Pmmm", "property": "orbital make-up of the electronic states", "method": {"name": "r²SCAN, with Löwdin's projections of the states", "program": "our DFT code", "known_error": "In our tests on 61 crystals, our DFT code and VASP agreed within 0.05 eV on a centre and 1 point on a share nine times in ten, but another choice of orbitals often changes a share by 10 to 60% of itself, and typically moves a centre by 0.1 eV, or by 0.3 for an early metal's d and 0.7 for a metal's p."}, "notes": ["Our DFT code projects the states on free atoms' orbitals, made orthogonal by Löwdin's method, and our own script averages over energy, so counts and shares are approximate.", "A shell's centre is the mean energy of the middle 80% of its filled states, over all its element's atoms, and its marks are the means around their 10% and 90% points. Its count includes its share of the bonds, so a formally empty shell has one too.", "Energies are from the Fermi level, and states are counted down to −17 eV. A shell may have gaps between its marks, so its centre is a mean and needn't be a level. Weight in a distant band can pull a mark far out, and the centre too.", "Densities of states are of both spins, and are converged to about 5%, except beside narrow peaks and in dips. Those at the Fermi level are averaged over about 0.1 eV, so beside a steep edge they take in its tail.", "The rest of the states lies in shells that aren't named, such as most elements' outer s, or in no orbital, as between the atoms. Most metals' empty p shells aren't projected on, so their neighbours' counts and shares take in part of that weight.", "The d shell of Y is wide enough to take in part of the neighbours' states, so its weight in the filled states and at the Fermi level can be too high.", "These states are calculated without spin–orbit coupling, which would split Sn 5p.", "The remaining notes are on the crystal's structure and ground state.", "r²SCAN puts grey tin, the reference for Sn, about 0.1 eV per atom too far below white tin, the metal (against the real difference in Mehl et al., arXiv:2010.07168). So a metal's formation energy can be about 0.1 eV too high for each Sn atom, as our fit to measured intermetallics also finds, with a wide scatter. That changes its energy above the hull only where elemental Sn is a competing phase."], "values": {"filled_shells": {"Y 4d": {"electrons_per_atom": 2.3, "centre_eV": -2.75, "lower_mark_eV": -7.0, "upper_mark_eV": -0.5}, "Ga 4s": {"electrons_per_atom": 1.3, "centre_eV": -5.66, "lower_mark_eV": -9.1, "upper_mark_eV": -1.3}, "Ga 4p": {"electrons_per_atom": 1.9, "centre_eV": -3.28, "lower_mark_eV": -8.4, "upper_mark_eV": -0.7}, "Sn 5s": {"electrons_per_atom": 1.4, "centre_eV": -7.33, "lower_mark_eV": -10.1, "upper_mark_eV": -2.6}, "Sn 5p": {"electrons_per_atom": 2.5, "centre_eV": -3.22, "lower_mark_eV": -7.6, "upper_mark_eV": -0.7}}, "states_at_the_fermi_level_per_eV_per_atom": 0.42, "mean_states_per_eV_per_atom_in_ranges_from_the_fermi_level": {"−1.5 to 0 eV": 0.44, "−0.3 to 0 eV": 0.42, "0 to 0.3 eV": 0.35, "0 to 1.5 eV": 0.42}, "shares_at_the_fermi_level_percent": {"Sn 5p": 30, "Y 4d": 26, "Ga 4p": 25, "Ga 4s": 9, "Sn 5s": 7, "the rest": 4}, "states_at_the_fermi_level_per_eV_per_atom_of_its_element": {"Y 4d": 0.44, "Ga 4s": 0.095, "Ga 4p": 0.28, "Sn 5s": 0.076, "Sn 5p": 0.33}}, "structure": {"cell": {"a": 4.32, "b": 4.436, "c": 9.445}, "sites": [["Y", "2q", 0, 0, 0.2418], ["Ga", "1b", 0.5, 0, 0], ["Ga", "2t", 0.5, 0.5, 0.2277], ["Sn", "1d", 0.5, 0, 0.5], ["Sn", "1e", 0, 0.5, 0], ["Sn", "1g", 0, 0.5, 0.5]], "relaxed_in": "r²SCAN", "starting_structure": "a calculated one from the Alexandria database"}, "ground_state": {"method": "r²SCAN", "program": "our DFT code", "energy_above_hull_meV_per_atom": 89, "magnetic_order": "none"}, "notes_on_the_results": {"notes": ["Within 1.5 eV of the Fermi level the density of states, per eV and atom and averaged over about 0.1 eV, is highest (0.58) at +0.95 eV. Within 1.5 eV of the Fermi level it is lowest (0.32) at +0.50 eV."]}, "run_times": {"this_property": ["Our DFT code, r²SCAN single point with density of states (8 atoms, 256 k-points, 1,575-point k-mesh for the density of states): 19 s on 16 vCPUs (AMD EPYC)."]}}